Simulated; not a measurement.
{"formula": "Ba6AuN2", "space_group": "C2/m", "property": "Bader charges", "method": {"name": "r²SCAN+rVV10, with Bader's analysis of the density", "program": "our DFT code", "known_error": "In our tests on over 100 crystals, our DFT code's and VASP's mean charges of an element differed by 0.01 e in the median, and by about 0.3 e at most, in perchlorates, where our DFT code's match a calculation with all the electrons."}, "notes": ["Sites are numbered by element in the order of the structure's list, and are given only where an element's atoms differ by 0.05 e or more.", "A Bader charge is not an oxidation state: in a salt it's usually smaller, and in an alloy it also counts how the atoms share the space.", "Our own script averages the atoms' charges, and gives any maximum of the density on a bond between two like atoms of a non-metal or metalloid to those atoms.", "Electrons between the atoms, as in an electride, count as an atom's unless the density has a maximum there.", "The values leave out spin–orbit coupling."], "values": {"mean_charges_e": {"Ba": 0.88, "Au": -1.56, "N": -1.86}, "charges_of_unlike_sites_e": {"Ba1": 0.75, "Ba2": 0.92, "Ba3": 0.97}, "mean_basin_volumes_Å3": {"Ba": 44.2, "Au": 54.0, "N": 24.0}}, "structure": {"cell": {"a": 14.611, "b": 5.22, "c": 10.133, "beta": 108.28}, "sites": [["Ba", "4i", 0.0706, 0, 0.7198], ["Ba", "4i", 0.3025, 0, 0.4381], ["Ba", "4i", 0.3549, 0, 0.8742], ["Au", "2a", 0, 0, 0], ["N", "4i", 0.2213, 0, 0.6492]], "relaxed_in": "r²SCAN+rVV10", "starting_structure": "a calculated one from the Alexandria database"}, "ground_state": {"method": "r²SCAN+rVV10", "program": "our DFT code", "energy_above_hull_meV_per_atom": 69, "magnetic_order": "none"}, "run_times": {"this_property": ["Our DFT code, r²SCAN+rVV10 single point with Bader charges (9 atoms, 240 k-points): 18 s on 16 vCPUs (AMD EPYC)."]}}